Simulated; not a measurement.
{"formula": "PtZr6Br15", "space_group": "Im-3m", "property": "electric field gradients and quadrupole couplings", "method": {"name": "r²SCAN+rVV10", "program": "dft", "known_error": "In our tests on 74 crystals, 83 quadrupole couplings of various elements lay typically 10% from the measured ones, and within 25% four times in five, though small ones can be far off."}, "notes": ["The gradients are for atoms at rest. Vzz is the tensor's principal value of largest size. A coupling is the size of eQVzz/h, for the isotope's tabulated quadrupole moment Q (Stone, IAEA, INDC(NDS)-0833, 2021). A site's number counts its element's sites in the structure's order.", "Spin–orbit coupling is left out, which can move the gradients at and beside Pt. In our tests it moved some heavy elements' by next to nothing, and Bi's in Bi₂Se₃ by over half."], "caution": "Some of these results are doubtful; see the notes after them.", "values": {"sites": {"Pt": {"Vzz_1e21_V_per_m2": 0.0}, "Zr": {"Vzz_1e21_V_per_m2": -5.5, "asymmetry": 0.0, "isotope": "91Zr", "quadrupole_coupling_size_MHz": 23.4, "highest_NQR_line_MHz": 7.03}, "Br1": {"Vzz_1e21_V_per_m2": 23.4, "asymmetry": 0.0, "Vzz_axis": "along ⟨100⟩ (towards a neighbouring Zr)", "isotope": "79Br", "quadrupole_coupling_size_MHz": 174, "highest_NQR_line_MHz": 87.2}, "Br2": {"Vzz_1e21_V_per_m2": -12.6, "asymmetry": 0.31, "Vzz_axis": "along ⟨100⟩", "isotope": "79Br", "quadrupole_coupling_size_MHz": 94.2, "highest_NQR_line_MHz": 47.8}}}, "structure": {"cell": {"a": 10.777}, "sites": [["Pt", "2a", 0, 0, 0], ["Zr", "12e", 0.2426, 0, 0], ["Br", "6b", 0, 0.5, 0.5], ["Br", "24h", 0, 0.2502, 0.2502]], "relaxed_in": "r²SCAN+rVV10", "starting_structure": "a guess, made by putting other elements into another crystal's structure, and relaxing or resizing it with learned potentials"}, "ground_state": {"method": "r²SCAN+rVV10", "program": "dft", "energy_above_hull_meV_per_atom": 7, "magnetic_order": "none"}, "notes_on_the_results": {"notes": ["By Löwdin's projections, Br1's p orbital along the axis of Vzz holds 1.70 electrons, and the two across it 1.89 each on average; Br2's p orbital along the axis of Vzz holds 1.85 electrons, and the two across it 1.73 each on average. These counts move charge from anions to cations, so they compare only between sites with like neighbours, and to about 0.03 electron. In our tests an imbalance of under 0.2 electron followed the gradient poorly.", "At Zr, a coarser mesh of k-points may change the gradient by up to a quarter, or by 0.04 × 10²¹ V/m² where it is small.", "The remaining notes are on the crystal's structure and ground state.", "The ground state's Fermi level lies about 0.1 eV above a gap of about 1.1 eV, with 1 electron between them for every 22 atoms."]}, "run_times": {"this_property": ["r²SCAN+rVV10 single point with electric field gradients, 2 runs (22 atoms): 15 s (7×7×7 k-mesh) and 15 s (6×6×6 k-mesh) on 16 vCPUs (Intel Xeon).", "r²SCAN+rVV10 single point (22 atoms, 6×6×6 k-mesh): 29 s on 16 vCPUs (Intel Xeon).", "Together these used 16 vCPU-minutes."]}}